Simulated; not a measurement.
{"material": "amorphous Hf₀.₇Ta₀.₃O₂.₁₅ on monolayer MoSe₂", "family": "amorphous insulators on monolayer channels", "design": {"channel": "MoSe2", "host": "Hf", "guest": "Ta", "share": 0.3, "nitrogen": 0}, "what": "one cell of amorphous Hf₀.₇Ta₀.₃O₂.₁₅", "formula": "Hf23Ta10O71", "method": "Quenched from the melt with the learned potential PET-MAD, which also gave the vibrations, and relaxed with its cell in r²SCAN (our DFT code). The gap with vibrations is from one snapshot, so its difference from the gap at rest is noisy. A gap is at Γ. It passes over one filled level for every 20 anions, and up to as many empty ones that are spread over fewer than ten atoms. The optical permittivity is from r²SCAN in VASP.", "check_against_measurements": {"summary": "This method failed its check, against 20 barriers for holes by photoemission on MoS₂ and WS₂ of one or more layers. A change of insulator was 1.31 eV off (root mean square), where 0.5 was allowed and predicting no change gives 1.28. The values were 1.0 eV off, and the worst, one each of TiO₂ and ZnO, 2.5 eV. Three changes of channel on silica were 0.95 eV off, against 0.57. Six conduction edges by internal photoemission were from 0.4 eV too low to 1.4 eV too high. These figures are from before hydrogen was tethered to the anions in the melt. The channel's gap, which the barrier for electrons subtracts, is unchecked, as are the density, the permittivity and the bonds.", "properties": {}}, "caveats": ["By our own rule, a cell is partly crystallised if its cations' strongest Bragg peak is over half a perfect crystal's. Glassy ones have 0.15 to 0.4 of it, and some lie between.", "The hybrid's gaps of these glasses can miss those of real films by about 2 eV either way. Silica's is 9.9 eV against a measured 8.9 (Afanas'ev and Stesmans, 2000)."], "quench_ps": 14.1, "partly_crystallised": false, "density_g_cm3": 8.316, "optical_permittivity_zz": 4.098, "gap_ev": {"r2scan": 4.321, "hse06": 5.425, "dielectric_dependent_pbe0": 6.136, "dielectric_dependent_pbe0_with_vibrations": 5.64}, "cations": {"Hf": {"anions_around": 6.522, "median_bond_angstrom": 2.12}, "Ta": {"anions_around": 5.6, "median_bond_angstrom": 1.973}}, "largest_force_left_ev_angstrom": 0.044, "structure_from_learned_potential": {"lattice_angstrom": [[11.223, 0.0, 0.0], [0.0, 11.223, 0.0], [0.0, 0.0, 11.223]], "sites_fractional": [["O", 0.1834, 0.4145, 0.04], ["O", 0.4192, 0.2504, 0.1316], ["O", 0.5554, 0.087, 0.3117], ["O", 0.2912, 0.7594, 0.1332], ["O", 0.3264, 0.0129, 0.5784], ["O", 0.9717, 0.3018, 0.2452], ["O", 0.8483, 0.2468, 0.0477], ["O", 0.3078, 0.5643, 0.9503], ["Hf", 0.6018, 0.4778, 0.8004], ["O", 0.3477, 0.027, 0.2393], ["Hf", 0.2384, 0.5846, 0.1183], ["O", 0.1215, 0.1359, 0.5167], ["O", 0.9092, 0.1921, 0.8179], ["Ta", 0.8272, 0.3205, 0.8833], ["Ta", 0.2879, 0.4039, 0.8867], ["O", 0.4707, 0.572, 0.4905], ["Hf", 0.2232, 0.8915, 0.2385], ["O", 0.3049, 0.2636, 0.6423], ["O", 0.1907, 0.7549, 0.9296], ["O", 0.0749, 0.795, 0.2897], ["Hf", 0.1186, 0.2934, 0.6324], ["Hf", 0.0767, 0.1841, 0.3496], ["Hf", 0.3167, 0.8768, 0.9633], ["O", 0.521, 0.8621, 0.2979], ["O", 0.449, 0.1072, 0.7853], ["O", 0.4267, 0.3406, 0.401], ["Hf", 0.799, 0.3576, 0.2814], ["O", 0.6927, 0.9332, 0.1542], ["O", 0.495, 0.8533, 0.0124], ["O", 0.4905, 0.8325, 0.5388], ["Hf", 0.5043, 0.1961, 0.9299], ["O", 0.1555, 0.3704, 0.7955], ["O", 0.3053, 0.2329, 0.9348], ["O", 0.9169, 0.1033, 0.4058], ["O", 0.471, 0.3732, 0.8846], ["O", 0.232, 0.988, 0.838], ["Hf", 0.5178, 0.0, 0.1574], ["O", 0.918, 0.0124, 0.1691], ["O", 0.2846, 0.8534, 0.4025], ["Hf", 0.5599, 0.7794, 0.8629], ["O", 0.0047, 0.9071, 0.5044], ["O", 0.1853, 0.2286, 0.203], ["O", 0.1978, 0.9787, 0.0715], ["Ta", 0.6805, 0.803, 0.2797], ["Hf", 0.9693, 0.6295, 0.2652], ["Hf", 0.8523, 0.3976, 0.566], ["Hf", 0.9399, 0.9294, 0.3241], ["O", 0.0622, 0.6278, 0.8078], ["O", 0.7585, 0.9385, 0.3787], ["O", 0.6728, 0.2048, 0.8438], ["Ta", 0.5659, 0.6906, 0.5438], ["O", 0.1142, 0.1324, 0.7301], ["Hf", 0.0331, 0.3176, 0.0762], ["Ta", 0.4649, 0.3683, 0.2424], ["O", 0.6583, 0.9081, 0.798], ["O", 0.6502, 0.6791, 0.172], ["O", 0.2029, 0.7595, 0.644], ["O", 0.6974, 0.4204, 0.9549], ["O", 0.5488, 0.405, 0.6493], ["O", 0.6853, 0.7046, 0.4284], ["O", 0.0255, 0.4584, 0.6011], ["O", 0.615, 0.1201, 0.0554], ["Ta", 0.0101, 0.7099, 0.9414], ["Hf", 0.7284, 0.5731, 0.0544], ["O", 0.3784, 0.5006, 0.1979], ["O", 0.0016, 0.8731, 0.9369], ["O", 0.7563, 0.183, 0.2506], ["O", 0.8452, 0.669, 0.9673], ["O", 0.9416, 0.2547, 0.5958], ["Hf", 0.7565, 0.0506, 0.7771], ["Ta", 0.1094, 0.5003, 0.4515], ["O", 0.6012, 0.6498, 0.7066], ["O", 0.8363, 0.0333, 0.9475], ["O", 0.7824, 0.0845, 0.601], ["O", 0.5973, 0.6175, 0.9286], ["O", 0.4029, 0.0525, 0.0153], ["O", 0.3892, 0.7804, 0.8155], ["Ta", 0.7859, 0.0849, 0.1016], ["O", 0.5637, 0.0673, 0.527], ["O", 0.0559, 0.6417, 0.0957], ["Hf", 0.3985, 0.4183, 0.567], ["O", 0.9284, 0.9765, 0.7392], ["Ta", 0.2994, 0.0952, 0.7132], ["O", 0.8566, 0.7685, 0.2611], ["O", 0.1071, 0.0166, 0.3018], ["O", 0.1417, 0.3341, 0.4408], ["O", 0.3368, 0.5048, 0.7386], ["O", 0.0936, 0.1675, 0.0014], ["Hf", 0.1403, 0.7967, 0.4906], ["Hf", 0.7049, 0.1095, 0.4266], ["Ta", 0.2608, 0.1412, 0.0814], ["Hf", 0.244, 0.6627, 0.7812], ["O", 0.0311, 0.6559, 0.4517], ["Hf", 0.4463, 0.9795, 0.4356], ["O", 0.6271, 0.4064, 0.2215], ["O", 0.1321, 0.5332, 0.278], ["O", 0.8518, 0.5116, 0.1771], ["O", 0.2511, 0.5308, 0.5208], ["O", 0.7461, 0.3056, 0.4499], ["Hf", 0.9664, 0.0665, 0.587], ["O", 0.952, 0.4123, 0.9427], ["Hf", 0.0287, 0.0396, 0.876], ["O", 0.9009, 0.4752, 0.4003], ["O", 0.7772, 0.4211, 0.7352]]}, "structure_after_r2scan": {"lattice_angstrom": [[11.206, -0.199, 0.129], [-0.199, 11.278, -0.038], [0.129, -0.038, 11.145]], "sites_fractional": [["O", 0.1856, 0.4155, 0.0421], ["O", 0.4264, 0.2532, 0.1254], ["O", 0.5525, 0.0787, 0.316], ["O", 0.2879, 0.7629, 0.1301], ["O", 0.3214, 0.013, 0.5789], ["O", 0.9724, 0.3028, 0.2432], ["O", 0.8462, 0.2471, 0.0481], ["O", 0.3087, 0.5682, 0.9484], ["Hf", 0.6061, 0.4787, 0.7999], ["O", 0.3434, 0.0322, 0.2254], ["Hf", 0.24, 0.5866, 0.1202], ["O", 0.1228, 0.141, 0.5133], ["O", 0.9052, 0.195, 0.8123], ["Ta", 0.8272, 0.3203, 0.8838], ["Ta", 0.2928, 0.4058, 0.8883], ["O", 0.474, 0.5723, 0.4879], ["Hf", 0.2192, 0.8936, 0.236], ["O", 0.3046, 0.2668, 0.6369], ["O", 0.1897, 0.7537, 0.9242], ["O", 0.0712, 0.7973, 0.2927], ["Hf", 0.1193, 0.2964, 0.6321], ["Hf", 0.0757, 0.1869, 0.3474], ["Hf", 0.3153, 0.8771, 0.9576], ["O", 0.5167, 0.8574, 0.2984], ["O", 0.4457, 0.1177, 0.7822], ["O", 0.4281, 0.3428, 0.3957], ["Hf", 0.8013, 0.3573, 0.2809], ["O", 0.6911, 0.9308, 0.1518], ["O", 0.4906, 0.8531, 0.0144], ["O", 0.4865, 0.8285, 0.5457], ["Hf", 0.5056, 0.1978, 0.9325], ["O", 0.1614, 0.3724, 0.7961], ["O", 0.3031, 0.2329, 0.9364], ["O", 0.9162, 0.1037, 0.4063], ["O", 0.4725, 0.3732, 0.8837], ["O", 0.2288, 0.9889, 0.8346], ["Hf", 0.5148, 0.9964, 0.1549], ["O", 0.9161, 0.015, 0.1715], ["O", 0.2814, 0.8603, 0.4003], ["Hf", 0.5592, 0.7739, 0.8679], ["O", 0.0002, 0.9099, 0.5059], ["O", 0.1896, 0.23, 0.2009], ["O", 0.1918, 0.9749, 0.0661], ["Ta", 0.6767, 0.8037, 0.2783], ["Hf", 0.9687, 0.6304, 0.2697], ["Hf", 0.854, 0.3962, 0.5669], ["Hf", 0.9377, 0.9294, 0.3251], ["O", 0.0631, 0.6186, 0.8077], ["O", 0.7557, 0.9395, 0.3776], ["O", 0.673, 0.2022, 0.845], ["Ta", 0.5662, 0.6921, 0.5481], ["O", 0.1124, 0.1355, 0.73], ["Hf", 0.0336, 0.3153, 0.0716], ["Ta", 0.4667, 0.3737, 0.2366], ["O", 0.658, 0.9051, 0.8038], ["O", 0.6448, 0.6762, 0.1749], ["O", 0.203, 0.7589, 0.6439], ["O", 0.6943, 0.4161, 0.9552], ["O", 0.5566, 0.408, 0.6442], ["O", 0.6847, 0.7107, 0.4305], ["O", 0.0263, 0.4594, 0.604], ["O", 0.6159, 0.1165, 0.0562], ["Ta", 0.0094, 0.7023, 0.9413], ["Hf", 0.7223, 0.564, 0.0627], ["O", 0.3815, 0.5027, 0.1921], ["O", 0.9979, 0.8645, 0.9311], ["O", 0.7548, 0.1822, 0.2519], ["O", 0.8453, 0.6569, 0.972], ["O", 0.9425, 0.2562, 0.5918], ["Hf", 0.7561, 0.0502, 0.7795], ["Ta", 0.1145, 0.5052, 0.4558], ["O", 0.6056, 0.6508, 0.7089], ["O", 0.8401, 0.0336, 0.9484], ["O", 0.7819, 0.0815, 0.6025], ["O", 0.5997, 0.6145, 0.933], ["O", 0.4035, 0.052, 0.0088], ["O", 0.3918, 0.7787, 0.8135], ["Ta", 0.7858, 0.0835, 0.1039], ["O", 0.5641, 0.0642, 0.5353], ["O", 0.0572, 0.641, 0.0968], ["Hf", 0.4049, 0.4184, 0.5668], ["O", 0.9257, 0.9773, 0.7398], ["Ta", 0.2969, 0.1002, 0.7126], ["O", 0.8545, 0.7661, 0.2636], ["O", 0.1063, 0.0193, 0.2997], ["O", 0.1363, 0.3401, 0.436], ["O", 0.3488, 0.506, 0.7394], ["O", 0.0896, 0.1634, 0.0023], ["Hf", 0.1375, 0.8049, 0.4954], ["Hf", 0.7049, 0.1084, 0.4296], ["Ta", 0.2595, 0.1369, 0.0804], ["Hf", 0.2441, 0.6584, 0.7775], ["O", 0.0367, 0.6578, 0.4579], ["Hf", 0.4486, 0.973, 0.4434], ["O", 0.6317, 0.412, 0.2153], ["O", 0.1359, 0.5421, 0.2808], ["O", 0.8524, 0.5118, 0.1791], ["O", 0.2552, 0.5263, 0.53], ["O", 0.7472, 0.3027, 0.4505], ["Hf", 0.9655, 0.0691, 0.5876], ["O", 0.956, 0.4108, 0.9415], ["Hf", 0.0278, 0.0331, 0.877], ["O", 0.9023, 0.4779, 0.401], ["O", 0.7802, 0.4206, 0.7369]]}, "run_times": ["r²SCAN and HSE06 on the channel in our DFT code, 2 runs (3 to 12 atoms): 10 to 58 s each on 16 vCPUs (AMD EPYC).", "melt, quench and vibrations of the glass with PET-MAD, 6 runs (104 atoms): 1,465 to 3,469 s each on 4 vCPUs (AMD EPYC, Intel Xeon).", "r²SCAN relaxation of the glass in our DFT code, 6 runs (104 atoms): 164 to 480 s each on 16 vCPUs (AMD EPYC).", "levels of the glass in our DFT code, once with HSE06 and twice with dielectric-dependent PBE0, 6 runs (104 atoms): 425 to 805 s each on 16 vCPUs (AMD EPYC, Intel Xeon).", "melt and quench of the film with PET-MAD, 16 runs (138 atoms): 1,386 to 2,705 s each on 4 vCPUs (AMD EPYC, Intel Xeon).", "relaxation of the sheet on the film with PET-MAD and D3, 16 runs (174 atoms): 531 to 1,903 s each on 4 vCPUs (AMD EPYC).", "r²SCAN+rVV10 relaxation of the stack in our DFT code, 16 runs (174 atoms): 108 to 209 s each on 16 vCPUs (AMD EPYC, Intel Xeon)."]}